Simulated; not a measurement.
{"formula": "SrAl2Sb2O7", "space_group": "R32", "property": "point defect", "of": {"defect": "Si on Al's site"}, "method": {"name": "r²SCAN supercell at one k-point, searched from several starting structures in PBEsol, relaxed in VASP, given its energies by single points in our DFT code, corrected for its size, and set against HSE06's band edges", "program": "VASP 6.6.1 for the supercells' structures, with our DFT code for their energies, our DFT code for the band edges and the permittivity, and pydefect 0.10.1 for the correction", "known_error": "Twenty donors' levels were 0.15 eV from measured ones on average, but the seven deeper than 0.1 eV were 0.4 off and the worst 1.4; formation energies were 0.5 eV off for Schottky and Frenkel pairs, nearly all in halides, and a like calculation of neutral oxygen vacancies was 0.8 eV off. All those tests but the oxygen vacancies' had VASP's energies for the supercells, and not our DFT code's. The cells weren't relaxed again in our DFT code, which would usually change the energies only slightly."}, "notes": ["Charges from +1 to −1 were calculated, in a supercell of 48 atoms whose images lie 9.9 Å apart. There, at one mean-value k-point, away from Γ, VASP relaxed nine defect structures with PBEsol, and then, with r²SCAN, the best at each charge that the defect held. A relaxation stops, often at its first step in the second functional, once it is predicted to gain under 4 meV more in the first or 8 meV in the second, and that gain is counted. One that runs out of steps may have up to 50 meV left. The size correction (after Kumagai and Oba) uses a static permittivity of 6.0 to 8.8 by axis.", "The remaining notes are on the crystal's structure and ground state.", "The gap in r²SCAN is typically 20 to 30% too narrow, by our tests."], "caution": "Some of these results are doubtful; see the notes after them.", "values": {"host_band_gap_eV": 4.38, "stable_charges": null, "transition_levels": [{"charges": "+1/0", "above_valence_band_eV": null, "below_conduction_band_eV": null}, {"charges": "0/-1", "above_valence_band_eV": null, "below_conduction_band_eV": null}], "formation_energy_with_fermi_level_at_valence_band_top_eV": {"+1": -1.99, "0": null, "-1": 5.59}, "formation_energy_with_fermi_level_in_mid_gap_eV": 0.2, "growth_for_these_energies": {"favours_the_defect": "most", "chemical_potentials_from_elements_at_0_K_eV": {"Si": -4.75, "Al": -4.68}, "in_equilibrium_with": ["the phases into which the crystal would decompose, in its place", "elemental Sb", "solid AlSbO₃ from Alexandria", "solid SrAl₁₂O₁₉ from the Materials Project", "solid SrSb₂O₄ (structure by analogy)", "solid Sr₂Al₂SiO₇ from the Materials Project"]}, "unpaired_electrons": {"+1": 0, "0": 1, "-1": 0}}, "structure": {"cell": {"a": 5.36, "c": 23.355}, "sites": [["Sr", "3a", 0, 0, 0], ["Al", "6c", 0, 0, 0.4263], ["Sb", "6c", 0, 0, 0.2214], ["O", "3b", 0, 0, 0.5], ["O", "18f", -0.0002, 0.613, 0.0672]], "relaxed_in": "r²SCAN", "starting_structure": "a calculated one, made by putting other elements into a structure from the Materials Project or the Crystallography Open Database and relaxing it with the learned potential PET-OMat"}, "ground_state": {"method": "r²SCAN", "program": "our DFT code", "energy_above_hull_meV_per_atom": 25, "magnetic_order": "none"}, "notes_on_the_results": {"notes": ["Aligned by the mean electrostatic potential, HSE06's valence-band top lies 0.45 eV below r²SCAN's, and its conduction-band bottom 0.22 eV above r²SCAN's, whose gap is 3.71 eV with the supercell's settings. These values leave out spin–orbit coupling, which hardly changes the ground state's gap. Unless it is said below, a deep level stays put while those edges move, so its depth changes by that edge's shift.", "The formation energies and levels are from single points in our DFT code with r²SCAN, at the same k-point, on the structures that VASP relaxed: the perfect cell's and the defect's at charges of +1, 0 and −1, and also as the trapped electron distorts it. The elements' energies are our DFT code's too, as the chemical potentials are. The structures, the spins, the orbitals that decide which states count and the relaxation that follows a capture are VASP's. So are r²SCAN's own gap and band edges above.", "The charges' crossing (+1/−1) lies 3.79 eV above the valence-band top.", "At a charge of +1, it has 4 O at 1.61 to 1.65 Å, where Al had 4 O at 1.72 to 1.77 Å. At a charge of −1, it has 4 O at 1.58 to 1.68 Å, where Al had 4 O at 1.72 to 1.77 Å. At a charge of 0 the defect has the localised electron. 45% of its orbital is on one Sb, with 18% in all on two O and 7% on another Sb nearby. The first Sb's 3 bonds to O, of 1.95 to 2.03 Å, lengthen by between 0.04 and 0.37 Å. The Sb moves 0.30 Å relative to those neighbours.", "These energies put the crystal 25 meV per atom above its competing phases of other formulas, which is within the functional's error, so it is taken as level with them, which narrows the chemical potentials' range or fixes them.", "The following capture's numbers are only for information, and aren't settled, since the energy of one of its two charges isn't. At a charge of 0 the defect can capture a hole from the valence-band top, which frees 3.21 eV. The atoms then move, by 4.3 amu^½ Å in mass-weighted distance, and give 1.25 eV to phonons, so the emission peaks at 1.96 eV. Of that relaxation, 0.32 eV is the correction for the cell's size, mostly for the ions' polarisation beyond it. The motion and its forces are only those within the cell. By the forces that set off that motion, the phonons' mean energy is 46 meV, and so the Huang–Rhys factor is 27. That makes the band 0.56 eV wide at half its height in the cold, and 0.67 eV at 300 K. The two states' parabolas cross 0.77 eV up, which is the classical barrier to capture without light. Any error in HSE06's gap passes into these energies.", "At a charge of 0 the electron is loosely trapped. In our tests such ones came out up to 1.1 eV deeper than in HSE06, so that charge's energy and levels aren't settled.", "These numbers aren't settled, and are only for information. The charges that came out stable are +1, 0 and −1. With the Fermi level at the valence-band top, the formation energy came out at 1.22 eV at a charge of 0. A localised carrier's energy is from an orbital of the distorted cell without it, and moves with its band edge from r²SCAN to HSE06. Counted from the valence-band top, the runs put the level (+1/0) at 3.21 eV and the level (0/−1) at 4.37 eV.", "O₂ is taken as no richer than at 1000 K and 1 bar, and all else is at 0 K. With the Fermi level less than 1.99 eV above the valence-band top its energy is below zero, so it would form until it had pushed the Fermi level back.", "Only the nearest neighbours are listed, so longer bonds may be left out. HSE06 often makes so wide a gap too narrow, by a few tenths of an eV or, in the widest, by over 2 eV, so levels may lie further from one edge or both than is given, and one just inside the true gap may be missed. The edges' error also passes into the formation energies of charged states, and of those with a shallow or localised carrier."]}, "run_times": {"this_property": ["Our DFT code, r²SCAN single point (12 atoms, 49 k-points): 4 s on 4 vCPUs (AMD EPYC).", "Our DFT code, HSE06 single point (12 atoms, 36 k-points): 21 s on 16 vCPUs (AMD EPYC).", "Our DFT code, r²SCAN single point with band energies (12 atoms, 108 k-points, bands at 4 k-points): 11 s on 4 vCPUs (AMD EPYC).", "Our DFT code, r²SCAN DFPT Γ-point phonons, permittivity and Born charges with their ground state (12 atoms, 49 k-points, further k-points of its own for the field's response): 29 s on 16 vCPUs (AMD EPYC).", "pydefect, finite-size charge corrections, 13 runs: 2 to 3 s each on 4 vCPUs, summing to 28 s.", "Our DFT code, r²SCAN single point, 5 runs (48 atoms, 1 k-point): from 10 s (charged cell) to 21 s on 4 vCPUs (Intel Xeon), summing to 72 s.", "Our DFT code, r²SCAN single point with band energies (12 atoms, 108 k-points, bands at 14 k-points): 9 s on 4 vCPUs (Intel Xeon).", "Its runs, timed or not, include those on the perfect crystal, and any on an element, but not those behind its hull of competing phases."]}}